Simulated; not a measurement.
{"subject": "Diffusion of one Co adatom on Co(0001) with Pt in a quarter of its top layer", "series": ["Adatoms on Co(0001) with Pt in a quarter of its top layer, in which the adatom changes", "Co adatoms on Co(0001), with a solute in a quarter of its top layer, in which the solute changes"], "substrate": "The cell has Co₆₀Pt₄ and one adatom, in 10.06 × 10.06 Å at 60°, and is 22.0 Å high. It was cut from the hcp crystal (a = 2.516 Å in RPBE, and r²SCAN+rVV10's c/a of 1.626), with close-packed rows along x, and its lowest 32 atoms are held. The added element's arrangement is a chosen model, p(2×2), and wasn't compared with others, such as mixed, clustered or misfitted ones. In RPBE the slab's moments of over 0.3 μB are all parallel. The clean slab was relaxed in each semilocal method, also from one random shake, which found nothing lower by over 0.02 eV. No other reconstruction was tried, whatever the real face does.", "method": {"RPBE": "Plane-wave PAW in the DFT code, with a cutoff of 420 eV (the middle of a smooth one), 3 × 3 k-points centred on Γ, Gaussian smearing of 0.15 eV extrapolated to zero, and a dipole correction. Spin is collinear, with a free moment. Each site and saddle is converged to 0.03 eV/Å on DFT's own forces, and each saddle's DFT curvature along its path is negative or nearly zero, unless a doubt says otherwise. Forces had an SCF tolerance of 1e-6 eV an atom, which is looser than the default. Each energy had the default, and the program's search for lower electronic states. In a magnetic slab that search keeps the order of the slab's moments.", "r²SCAN+rVV10": "Converged in the same way at its own lattice constant (-2.1%), with a cutoff of 570 eV. Its points began at RPBE's, and it had no search of its own for other sites or paths.", "search": "The learned potential PET-OMat-S v1.0.0, corrected to this case's 15 RPBE points, proposed the structures. From 10 unlike places it found 3 sites and traced 1 path between sites, and 6 exchanges with one surface atom, of which DFT followed the lowest if it came within about 0.6 eV of the hops. Every energy here is DFT's, but which sites a saddle joins, and the stability of each point in other directions, rest on that corrected potential. An exchange that DFT didn't follow can still end far below the adatom's lowest site.", "left_out": "The energies have no zero-point or thermal part, and no spin–orbit coupling. The cell is neutral, and the surface has no defects but those named."}, "known_errors": ["No measurement on a strained, capped, alloyed or partly covered metal was compared. Against 87 measured barriers on flat faces, mostly of metals, r²SCAN+rVV10's median error is 26% (0.08 eV), more often too high than too low, which misses our mark of 20%. Between cases that share an adatom or a substrate and differ by over 0.1 eV, it has the right order in 169 of 186 pairs, with a mean error of 47% of the mean difference. The measurements have errors too, and those of different laboratories sometimes differ severalfold. On the 67 that all three have, the median errors are 25% in r²SCAN+rVV10, 26% in PBEsol and 19% in RPBE.", "Against 26 measured adsorption energies of metal atoms, nearly all on metals, r²SCAN+rVV10's median error is 26% (0.53 eV; always guessing the measured median gives 15%), and it binds too strongly in 21. That misses our mark of 10%.", "A harder search from other starts, begun on another potential, was made for 24 random cases of this sort. It changed none of 31 barriers by over 0.03 eV, and 2 more had a value in only one of the searches. Rearranged structures are only met by chance, and it met one over 0.1 eV below the usual search's lowest in 1 of those cases. In one its lowest site was 1.6 eV (20%) higher.", "In 15 random cases on flat metals, two more layers with a finer k-mesh and more vacuum changed barriers by a mean of 0.01 eV (2% of their mean size) and at most 0.03 eV, and adsorption energies by a mean of 0.04 eV (1% or less of their mean size) and at most 0.14 eV. In 1 case the larger cell gave no barrier. In one more the two cells' lowest sites were unlike structures, 2.8 eV apart.", "In 11 random cases on flat metals, a wider cell changed barriers by a mean of 0.01 eV (3% of their mean size) and at most 0.07 eV, and adsorption energies by a mean of 0.04 eV (1% of their mean size) and at most 0.11 eV. In one more the two cells' lowest sites were unlike structures, 1.1 eV apart."], "meanings": "An adsorption energy is from the clean slab and the free atom, and is negative where the atom binds. A barrier for hopping is the highest saddle on the lowest route that was found from the adatom's lowest site to a copy of it, less that site's energy. A structure counts as rearranged, and not as a site, if an atom of the slab has left its place, or if the adatom lies over 2 Å below where it would touch the slab from above (by covalent radii).", "energies_eV": {"barrier for hopping, in the easiest direction": {"RPBE": 0.475, "r²SCAN+rVV10": 0.38}, "adsorption energy": {"RPBE": -3.317, "r²SCAN+rVV10": -3.843}}, "rates_per_second": {"about": "At 25, 100, 250 and 400 °C, for crossing one copy of that saddle from the site that its barrier counts from, by transition-state theory with no tunnelling or recrossing. Every method takes RPBE's prefactors, which treat the adatom alone, on a held slab, as a quantum harmonic oscillator. The prefactors haven't been checked against measurements, and an error of 0.1 eV in a barrier changes a rate 49-fold at 25 °C and 5.6-fold at 400 °C.", "hopping, in the easiest direction": {"prefactor": "2.3e12, 2.3e12, 2.3e12, 2.3e12 (from vibrations of 2.9, 2.9 and 6.5 THz at the site, and 3.9 and 6.2 THz across the saddle)", "RPBE": "2.1e4, 8.8e5, 6.1e7, 6.3e8", "r²SCAN+rVV10": "8.6e5, 1.7e7, 5.0e8, 3.3e9"}}, "routes_in_RPBE": {"barrier for hopping, in the easiest direction": "Routes of this height span the whole plane. On the corrected potential one of them has 2 moves, of 2.7 and 2.7 Å, and advances by (-2.5, 4.4) Å."}, "sites_and_saddles_in_RPBE": {"lowest site": {"place": "an hcp hollow (above an atom of the second layer)", "nearest_neighbours_A": "3 Co at 2.29", "height_over_the_clean_slab's_outermost_atom_A": 1.51, "most_displaced_atom_of_the_slab": "Co, by 0.07 Å", "adatom's_Bader_charge_e": 0.17, "adatom's_Hirshfeld_moment_muB_along_the_top_layer's": 2.17, "change_in_the_work_function_eV": -0.47, "atoms_around_the_adatom_A": "Co 0.00 0.00 0.00; Co -1.31 -0.76 -1.72; Co 0.00 1.52 -1.71; Co 1.32 -0.76 -1.71; Pt -2.51 1.45 -1.45; Pt 0.00 -2.90 -1.45; Pt 2.52 1.45 -1.45; Co 0.00 0.00 -3.70"}, "saddle of the hop": {"energy_over_the_lowest_site_eV": 0.475, "place": "0.4 Å from a bridge", "nearest_neighbours_A": "1 Co at 2.20, 1 Pt at 2.43", "height_over_the_clean_slab's_outermost_atom_A": 1.76, "most_displaced_atom_of_the_slab": "Pt, by 0.09 Å", "adatom's_Bader_charge_e": 0.26, "adatom's_Hirshfeld_moment_muB_along_the_top_layer's": 2.24, "change_in_the_work_function_eV": -0.61, "adatom's_rough_share_of_the_motion_along_the_path": 0.93, "atoms_around_the_adatom_A": "Co 0.00 0.00 0.00; Co -0.45 0.74 -2.03; Pt 0.86 -1.52 -1.69; Co 2.05 0.70 -1.88; Co -1.68 -1.45 -1.89; Co 0.82 2.89 -1.95; Co -2.95 0.71 -1.95; Pt -1.70 2.89 -1.75; Co -0.43 -0.76 -3.96; Co 3.35 -1.48 -1.97; Co -0.43 -3.66 -1.96"}, "other site 1": {"energy_over_the_lowest_site_eV": 0.098, "place": "0.3 Å from a bridge", "nearest_neighbours_A": "2 Co at 2.26, 1 Co at 2.50, 1 Pt at 2.81", "height_over_the_clean_slab's_outermost_atom_A": 1.55, "most_displaced_atom_of_the_slab": "Pt, by 0.15 Å", "adatom's_Bader_charge_e": 0.19, "adatom's_Hirshfeld_moment_muB_along_the_top_layer's": 2.19, "change_in_the_work_function_eV": -0.48, "atoms_around_the_adatom_A": "Co 0.00 0.00 0.00; Co -0.41 -1.31 -1.79; Co 0.93 1.01 -1.79; Co -1.63 0.94 -1.66; Pt 2.10 -1.21 -1.41; Pt -0.39 3.14 -1.52; Pt -2.92 -1.23 -1.52; Co 0.88 -0.51 -3.74; Co 3.40 0.94 -1.75; Co 0.88 -3.42 -1.75; Co -0.39 1.67 -3.73; Co -1.64 -0.50 -3.73; Co 2.13 3.13 -1.76; Co -1.65 -3.42 -1.76"}}, "clean_surface": {"work_function_eV": {"RPBE": 4.93, "r²SCAN+rVV10": 5.24}, "top_layer's_d_band_centre_from_the_Fermi_level_eV": {"RPBE": {"Co": -1.44, "Pt": -2.84}}, "largest_Hirshfeld_moment_of_an_atom_muB": {"RPBE": 1.77, "r²SCAN+rVV10": 1.93}}, "free_atom": {"moment_muB": {"RPBE": 3.0, "r²SCAN+rVV10": 3.0}}, "run_times": ["r²SCAN+rVV10 relaxation of a bulk metal in the DFT code (2 atoms): 14 s on 8 vCPUs (AMD EPYC).", "r²SCAN+rVV10 relaxation of a clean slab (64 atoms): 457 s on 16 vCPUs (AMD EPYC).", "RPBE relaxation of a bulk metal in the DFT code (2 atoms): 13 s on 8 vCPUs (AMD EPYC).", "RPBE relaxation of a clean slab, 2 runs (64 atoms): 72 to 623 s each on 16 vCPUs (AMD EPYC 9755, Intel Xeon).", "search for sites and paths on the learned potential PET-OMat-S v1.0.0 (65 atoms): 169 s on 8 vCPUs (AMD EPYC).", "RPBE single points that steer the search in the DFT code, 5 runs (65 atoms): 92 to 269 s each on 16 vCPUs (AMD EPYC, Intel Xeon).", "search for sites and paths on the learned potential PET-OMat-S v1.0.0, corrected to the DFT points so far, 3 runs (65 atoms): 85 to 389 s each on 8 vCPUs (AMD EPYC).", "RPBE points that settle a minimum, and its search for lower states, in the DFT code, 2 runs (65 atoms): 249 to 369 s each on 16 vCPUs (AMD EPYC, Intel Xeon).", "RPBE points that settle a saddle, and its search for lower states, in the DFT code (65 atoms): 364 s on 16 vCPUs (AMD EPYC).", "RPBE single point of a clean slab, with the search for lower states, in the DFT code (64 atoms): 196 s on 16 vCPUs (AMD EPYC).", "RPBE states of a free atom in the DFT code (1 atoms): 30 s on 8 vCPUs (AMD EPYC).", "RPBE single points for the adatom's vibrations in the DFT code, 2 runs (65 atoms): 554 to 737 s each on 16 vCPUs (Intel Xeon).", "r²SCAN+rVV10 single point of a clean slab, with the search for lower states, in the DFT code (64 atoms): 622 s on 16 vCPUs (Intel Xeon 6975P-C).", "r²SCAN+rVV10 states of a free atom in the DFT code (1 atoms): 275 s on 8 vCPUs (AMD EPYC).", "r²SCAN+rVV10 points that settle a minimum, and its search for lower states, in the DFT code, 2 runs (65 atoms): 826 to 1,024 s each on 16 vCPUs (AMD EPYC, Intel Xeon).", "r²SCAN+rVV10 points that settle a saddle, and its search for lower states, in the DFT code (65 atoms): 3,186 s on 16 vCPUs (Intel Xeon)."]}